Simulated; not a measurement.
{"property": "capture of carriers at a defect's level", "host": "monoclinic HfO₂", "formula": "HfO2", "space_group": "P2_1/c", "defect": "S on a site of O next to S on a site of O", "symbol": "S_O–S_O", "level": "(+3/+2)", "lies_on": "site 2 of O's 2 kinds (3 Hf at a mean 2.08 Å in the crystal) and site 2 of O's 2 kinds (3 Hf at a mean 2.08 Å in the crystal)", "method": "Every value is calculated by DFT, and not measured, in our plane-wave PAW DFT code. Each is under its method's name: the screened hybrid HSE06; DD-r²SCAN, which is r²SCAN with a share of 1/ε∞ = 0.22 of unscreened exact exchange; the middle-range hybrid HISS; or plain r²SCAN, whose gap is too narrow. The cell has 144 sites, on r²SCAN's lattice, with one mean-value k-point and smooth cutoffs centred on 510 eV (HSE06 and HISS) and 540 eV (DD-r²SCAN and r²SCAN). Each charge's start came from a search of many sites, shapes and spins in r²SCAN and HSE06, on an earlier build. HSE06 relaxed those starts. To find two states that a downhill path joins, one charge's structure is then given the other charge and relaxed. Each method relaxed both states at those spins, and followed each along the line through the minima, with closed shells kept unpolarised. Lower electronic states were searched for at both minima's structures, and not at the other points. The points take a looser SCF tolerance than the default, which moved a test's energy by under 0.2 meV. Where the carrier leaves its orbital on the defect, the difference of the two curves is extended as a straight line. Levels have Kumagai and Oba's correction (Phys. Rev. B 89, 195205), and count from that method's own band edges. The ions beyond the cell are added, as a second vibration that a point charge displaces, to the relaxation energies, Huang–Rhys factors, light, barriers and cross-sections. Cross-sections follow Alkauskas, Yan and Van de Walle (Phys. Rev. B 90, 075202), on each method's anharmonic curves. All take HSE06's electron–phonon coupling with the bands within 26 meV of the edge, uncorrected for the cell's charge, and a point charge's Sommerfeld factor at HSE06's harmonic mean mass. That analysis is by our own code. There is no spin–orbit coupling, dispersion term, vibrational entropy or narrowing of the gap by vibrations.", "lab_check": {"result": "This kind missed most of the marks that were set before it was compared with measurements. Only its levels passed. The figures are HSE06's, mostly for Si, Ge and GaN, and no gate oxide or silicon nitride was checked.", "levels": "Passed in HSE06 and DD-r²SCAN, and missed in the other two. 55 of 57 were found, and missed by 0.13 eV on average (10% of the gap), and by up to 0.67. DD-r²SCAN's missed by 0.13, HISS's by 0.18 and r²SCAN's by 0.28. Differences within a host missed by 0.14 eV, which is 90% of their mean size, though those over 0.2 eV had the right sign in 93% of pairs. The only three in oxides (Ga₂O₃ and ZnO) were all about 0.4 eV too shallow (34 to 71% of their depth). HSE06's gaps of GaN and AlN are 8% too narrow, and the other hybrids' 5 to 16% too wide. Oxides' gaps may be further off.", "relaxation_energies": "Missed. 20 were too large by 0.17 eV on average (53% of the measured mean), as an offset and not a factor, and the other hybrids' were larger still. In GaN about 0.07 eV of that comes from how the measured ones are defined. Changes within a host were good to 28%, and those over 0.1 eV had the right sign in 96% of pairs. Ten phonon energies were 37% too low, largely as they leave out the ions beyond the cell.", "light": "Missed. All 16 energies were too low, by 0.45 eV on average (17%; DD-r²SCAN's missed by 12% and HISS's by 11%) and by up to 1.3 in ZnO, though changes over 0.2 eV within a host all had the right sign. Ten widths in GaN were within 11% on average, but their order was unreliable.", "cross_sections": "Missed badly. 30 of 44 got a value. The 16 that release under three times their relaxation energy were off by a median factor of 10, and by up to 10⁵. The other 14 were off by a median factor of about 6,000, and by up to 10¹⁰ or more, nearly all too low, as were all 7 at attractive centres.", "barriers": "Missed. The cross-sections' own had a value for only 11, which missed by 0.02 eV on average, or as much as their size. Of the 16 classical barriers on the curves, 8 were under 0.1 eV, and the rest were 0.12 to 2.3 eV. So a high barrier or a small cross-section here doesn't show that the real capture is slow."}, "known_error": "A random sample, of 69 levels of 25 defects, was repeated in HSE06 in a cell about twice as large, at one k-point. In gaps over 2 eV the levels moved by 0.3% of the gap on average, the relaxation energies by 1.5% of their mean and the barriers by 5% of theirs. In narrower gaps those were 1.3%, 7% and 27%, the last mostly in a few cases. Cross-sections typically moved under twofold, but at worst by over 10⁵ (in Ge). By the later, fuller set of those repeats, about one in nine distances between the minima, and one in seven Huang–Rhys factors, moved by 10% or more. Searching 26 crossings in all coordinates changed their barriers by about 20% of their mean, and lowered 5 by over 0.1 eV. In a small cell, VASP's HSE06 repeated 172 sums of the two relaxation energies to 0.3% of their mean in the wider gaps, and to 0.5% in the narrower. In one more it ended in another electronic state, and was 55% higher. A barrier that rests on an extended curve is rough. Searching 61 defects again, with three times the random moves, found a lower state at 7 of their 183 stable charges (4%).", "definitions": "Q is the mass-weighted distance along the straight line from the higher charge's minimum (x = 0) to the lower's (x = 1). A charge's relaxation energy is its energy at the other's structure above its own minimum. Its phonon energy is from the cell's curvature along Q about that minimum, and its Huang–Rhys factor counts the phonons in its relaxation. A barrier on the curves is the least classical energy at which the two states meet, with the carrier at its band's edge. Tunnelling or a crossing off the line can make a real activation energy far lower, and a repulsive centre's field adds to it. Marcus's is (released − λ)²/4λ, for the mean relaxation energy λ, where the two are within twofold. A capture is inverted if it releases more than the final charge's relaxation energy. Light's energies are vertical ones, between the level and that band's edge. They're given where they lie in the gap and both charges keep the carrier on the defect, and don't show that it glows. A width is at half height, for a Gaussian. It takes one vibration along the line for all those in the cell, and so is narrower than they would give wherever soft and stiff ones both take part. A cross-section is for direct capture by many phonons alone, into one final structure, and is the coefficient over √(3kT/m), with the density-of-states mass. It leaves out capture through excited or hydrogen-like states, other vibrations, Auger capture and light, so a real one can be far larger. The carrier is taken to be in its band, though many oxides trap holes by themselves. A host's atom between the sites, with an empty site beside it, has sometimes just swung aside by about 1 Å, with its bonds whole. A small v is a vacancy.", "notes_with_values_in_HSE06_unless_they_name_another_method": ["In this host HSE06 traps a hole with no defect, about 0.11 eV from its band's edge. So a defect binds one only by as much as its level is deeper than that.", "Some of these results are doubtful; see the notes after them."], "band_gap_eV": {"HSE06": 5.72, "DD-r²SCAN": 6.58, "HISS": 6.58, "r²SCAN": 4.59}, "level_above_valence_band_eV": {"HSE06": 0.7, "DD-r²SCAN": 1.08, "HISS": 1.09, "r²SCAN": 0.14}, "distance_between_the_minima_u½Å": {"HSE06": 2.53, "DD-r²SCAN": 2.56, "HISS": 2.64, "r²SCAN": 3.09}, "longest_move_of_an_atom_Å": {"HSE06": 0.23, "DD-r²SCAN": 0.23, "HISS": 0.24, "r²SCAN": 0.22}, "part_of_each_relaxation_energy_from_ions_beyond_the_cell_eV": 0.28, "states": [{"charge": 3, "net_spin_μB": 1, "structure_in_HSE06": "One S lies 0.51 Å from a 3-fold site of O, with 1 S at 2.00 Å, 3 Hf at 2.44 to 2.64 Å and 6 O at 2.58 to 2.89 Å. One S lies between the sites, with 1 S at 2.00 Å, 7 O at 2.43 to 3.01 Å and 4 Hf at 2.47 to 3.05 Å. A 3-fold site of O is empty, 2.87 Å from the S and 1.31 Å from the S. Those two atoms are 2.00 Å apart. Of the host's other atoms, these have drawn together: Hf–O from 3.57 to 2.83 Å. Only an atom's twelve nearest neighbours are counted, and others may be as near as the last.", "relaxation_energy_eV": {"HSE06": 0.78, "DD-r²SCAN": 0.82, "HISS": 0.89, "r²SCAN": 0.66}, "phonon_energy_meV": {"HSE06": 26, "DD-r²SCAN": 27, "HISS": 28, "r²SCAN": 22}, "Huang_Rhys_factor": {"HSE06": 22.0, "DD-r²SCAN": 23.0, "HISS": 25.0, "r²SCAN": 21.0}}, {"charge": 2, "net_spin_μB": 0, "structure_in_HSE06": "One S lies 0.57 Å from a 3-fold site of O, with 1 S at 2.06 Å, 3 Hf at 2.42 to 2.63 Å and 6 O at 2.64 to 2.89 Å. One S lies between the sites, with 1 S at 2.06 Å, 4 Hf at 2.42 to 3.02 Å and 7 O at 2.72 to 3.03 Å. A 3-fold site of O is empty, 2.90 Å from the S and 1.13 Å from the S. Those two atoms are 2.06 Å apart. Of the host's other atoms, these have drawn together: Hf–O from 3.57 to 2.85 Å. Only an atom's twelve nearest neighbours are counted, and others may be as near as the last.", "relaxation_energy_eV": {"HSE06": 0.82, "DD-r²SCAN": 0.86, "HISS": 0.91, "r²SCAN": 1.16}, "phonon_energy_meV": {"HSE06": 27, "DD-r²SCAN": 28, "HISS": 28, "r²SCAN": 28}, "Huang_Rhys_factor": {"HSE06": 23.0, "DD-r²SCAN": 24.0, "HISS": 26.0, "r²SCAN": 35.0}}], "electron_capture": {"reaction": "S_O–S_O(+3) + e⁻ → S_O–S_O(+2)", "centre": "attractive", "energy_released_eV": {"HSE06": 5.02, "DD-r²SCAN": 5.5, "HISS": 5.49, "r²SCAN": 4.44}, "barrier_rests_on_an_extended_curve_in": "r²SCAN", "barrier_on_the_curves_eV": {"HSE06": "over 2.5", "DD-r²SCAN": "over 2.5", "HISS": "over 2.5"}, "Marcus's_barrier_eV": {"HSE06": "over 2.5", "DD-r²SCAN": "over 2.5", "HISS": "over 2.5", "r²SCAN": "over 2.5"}, "emitted_light_eV": {"HSE06": 4.2, "DD-r²SCAN": 4.64, "HISS": 4.57, "r²SCAN": 3.28}, "its_width_at_0_K_eV": {"HSE06": 0.46, "DD-r²SCAN": 0.46, "HISS": 0.47, "r²SCAN": 0.55}, "absorbed_light_that_frees_the_carrier_eV": {"DD-r²SCAN": 6.31, "HISS": 6.37}, "doubts_on_the_cross_section": "In HSE06 the capture releases over three times its relaxation energy, where one vibration gives far too little, and other routes usually take over. An attractive centre often captures much faster through its hydrogen-like states.", "direct_multiphonon_cross_section_at_300_K_cm²": {"HSE06": "under 1e-24", "DD-r²SCAN": "under 1e-24", "HISS": "under 1e-24"}, "in_HSE06": {"coupling_eV_per_u½Å": 0.011, "coupling_taken_at": "S_O–S_O(+2)", "Sommerfeld_factor_at_300_K": 31.0}}, "hole_capture": {"reaction": "S_O–S_O(+2) + h⁺ → S_O–S_O(+3)", "centre": "repulsive", "energy_released_eV": {"HSE06": 0.7, "DD-r²SCAN": 1.08, "HISS": 1.09, "r²SCAN": 0.14}, "barrier_on_the_curves_eV": {"HSE06": 0.0, "DD-r²SCAN": 0.03, "HISS": 0.01}, "Marcus's_barrier_eV": {"HSE06": 0.0, "DD-r²SCAN": 0.02, "HISS": 0.01, "r²SCAN": 0.16}, "emitted_light_eV": {"DD-r²SCAN": 0.27, "HISS": 0.2}, "absorbed_light_that_frees_the_carrier_eV": {"HSE06": 1.52, "DD-r²SCAN": 1.94, "HISS": 2.0, "r²SCAN": 1.31}, "doubts_on_the_cross_section": "The coupling along the line is very weak, as it is where symmetry forbids it, so other vibrations, or a band just past the edge, may carry the capture. A point charge overstates the repulsion of so heavy or weakly screened a carrier.", "direct_multiphonon_cross_section_at_300_K_cm²": {"HSE06": 2.6e-21, "DD-r²SCAN": 1.6e-21, "HISS": 2.2e-21}, "its_range_among_the_hybrids_in_decades": 0.2, "in_HSE06": {"coupling_eV_per_u½Å": 0.0038, "coupling_taken_at": "S_O–S_O(+3)", "Sommerfeld_factor_at_300_K": 6.9e-06, "coefficient_at_300_K_cm³_per_s": 1.7e-14, "cross_section_cm²": {"150 K": 8.1e-23, "450 K": 1.2e-20}, "its_activation_energy_near_300_K_eV": 0.11}}, "agreement_between_methods": {"the_level_lies": {"in the gap's lower half": "HSE06, DD-r²SCAN, HISS and r²SCAN"}, "the_lower_barrier_on_the_curves_is": {"the hole's": "HSE06, DD-r²SCAN, HISS and r²SCAN"}, "the_electron's_capture_is": {"inverted": "HSE06, DD-r²SCAN, HISS and r²SCAN"}, "the_hole's_capture_is": {"not inverted": "HSE06 and r²SCAN", "inverted": "DD-r²SCAN and HISS"}, "range_of_λ_among_the_hybrids_as_percent_of_its_mean": 12}, "atoms_in_HSE06": {"orbital_that_takes_the_carrier": "By Löwdin's projections at x = 0.5 and one k-point, which can make like atoms differ, it has 34% on S2 (mostly p), 26% on S1 (mostly p) and 7% on O2 (mostly p), and 2% on the half of the atoms that is furthest from the defect.", "bonds_and_near_distances_that_change_most_Å_from_+3_to_+2": ["Hf2–S2 3.054 → 2.767", "Hf5–S2 3.437 → 3.567", "Hf6–S2 2.898 → 3.023", "Hf7–S1 3.299 → 3.215", "Hf8–O1 2.302 → 2.230", "Hf2–S1 3.535 → 3.467"], "columns": "atom | place at x = 0, in Å from the defect's middle | move to x = 1, in Å | moments at x = 0 and 1, in μB | Bader charges likewise", "nearest_atoms": ["S1 | 0.44 -1.53 0.03 | 0.01 -0.04 -0.06 | 0.24 0.00 | -0.40 -0.56", "S2 | -0.23 0.30 0.45 | -0.02 0.04 -0.22 | 0.35 0.00 | -0.34 -0.67", "O1 | -2.24 1.68 -1.33 | -0.07 0.02 -0.01 | 0.02 0.00 | -1.42 -1.42", "Hf1 | -1.50 2.91 0.31 | -0.01 -0.01 0.01 | 0.01 0.00 | 2.74 2.73", "Hf2 | -0.93 0.52 -2.51 | 0.04 0.00 0.06 | 0.02 0.00 | 2.75 2.73", "O2 | -0.62 2.07 2.08 | -0.09 0.12 0.10 | 0.08 0.00 | -1.30 -1.35", "Hf3 | -1.73 -2.63 0.23 | 0.02 0.01 -0.01 | 0.01 0.00 | 2.68 2.68", "Hf4 | 2.11 0.28 -0.32 | -0.01 0.00 0.02 | 0.01 0.00 | 2.60 2.58", "O3 | 0.94 -0.27 -2.17 | 0.06 0.02 -0.10 | 0.03 0.00 | -1.36 -1.36", "O4 | -0.30 -3.99 -0.45 | -0.02 -0.06 0.02 | 0.03 0.00 | -1.33 -1.34", "Hf5 | 1.10 -2.10 2.52 | -0.01 0.02 -0.05 | 0.03 0.00 | 2.73 2.73", "O5 | 0.37 3.67 0.40 | 0.00 -0.02 0.00 | 0.00 0.00 | -1.37 -1.37", "O6 | 2.69 -0.88 1.41 | 0.03 0.01 0.00 | 0.01 0.00 | -1.40 -1.40", "O7 | 0.19 2.13 -3.02 | -0.01 0.03 0.02 | 0.00 0.00 | -1.36 -1.36", "Hf6 | -1.84 0.53 2.85 | 0.04 0.02 -0.04 | 0.01 0.00 | 2.78 2.78", "Hf7 | 1.97 -1.99 -2.86 | -0.01 0.00 0.02 | 0.01 0.00 | 2.78 2.77", "Hf8 | -3.15 3.17 -2.82 | 0.00 -0.02 0.01 | 0.00 0.00 | 2.78 2.78"]}, "curves_in_HSE06": {"columns": "x | Q in u½Å | the cell's energy in eV above its own minimum, of S_O–S_O(+3) | of S_O–S_O(+2). Brackets mark a point that the curve leaves out, as one charge's electrons are changing their state there or before it, and a dash one that wasn't obtained.", "points": ["-2.05 | -5.18 | 2.618 | 5.346", "-1.54 | -3.89 | 1.417 | 3.601", "-1.04 | -2.62 | 0.617 | 2.261", "-0.52 | -1.32 | 0.150 | 1.242", "0.00 | 0.00 | 0.000 | 0.534", "0.25 | 0.63 | 0.032 | 0.302", "0.50 | 1.27 | 0.127 | 0.136", "0.75 | 1.90 | 0.282 | 0.034", "1.00 | 2.53 | 0.494 | 0.000", "1.51 | 3.81 | 1.090 | 0.152", "2.00 | 5.05 | (1.692) | 0.629", "2.45 | 6.19 | – | 1.438", "2.88 | 7.28 | – | 2.648"]}, "host_crystal": {"primitive_cell_Å": ["5.1136 0.0000 -0.0068", "0.0000 5.1816 0.0000", "-0.8647 0.0000 5.2237"], "supercell_matrix": [[-1, 2, -1], [1, 2, 1], [2, -1, -1]], "nearest_image_Å": 12.4, "means_over_directions_in_r²SCAN": {"optical_permittivity": 4.55, "static_permittivity": 17.6, "mean_longitudinal_optical_phonon_meV": 83}, "masses_of_one_band_and_valley_in_HSE06": {"electron": {"density_of_states": 1.6, "harmonic_mean": 1.3}, "hole": {"density_of_states": 3.1, "harmonic_mean": 2.7}}}, "notes_on_the_results": {"notes_with_values_in_HSE06_unless_they_name_another_method": ["This S_O–S_O(+3) lies 0.13 eV above the lowest that was found at that charge, and so is metastable. The level between the two charges' lowest states is at 0.83 eV from the valence band's edge.", "In S_O–S_O(+3), S has left its site.", "S_O–S_O(+3) is never the lowest charge (a negative U), by at least 0.71 eV: +4 and +2 are equal at 1.53 eV from the valence band's edge.", "In S_O–S_O(+2), S has left its site.", "In r²SCAN an atom ended over 0.25 Å from its start, so the values are for another structure than HSE06's."]}, "run_times": ["HSE06 relaxation and search for lower electronic states in our DFT code, 4 runs (144 atoms): 29 to 60 s each on one H100.", "HSE06 in our DFT code: both charges' relaxations, the points of both curves, and the searches for lower electronic states (144 atoms): 218 s on one H100.", "HSE06 relaxation of the perfect supercell, and band edges in the primitive cell, in our DFT code (144 atoms): 19 s on one H200.", "HSE06 electron–phonon couplings with the band edges in our DFT code (144 atoms): 164 s on one H100.", "DD-r²SCAN in our DFT code: both charges' relaxations, the points of both curves, and the searches for lower electronic states (144 atoms): 305 s on one H100.", "DD-r²SCAN relaxation of the perfect supercell, and band edges in the primitive cell, in our DFT code (144 atoms): 17 s on one H200.", "HISS in our DFT code: both charges' relaxations, the points of both curves, and the searches for lower electronic states (144 atoms): 279 s on one H100.", "HISS relaxation of the perfect supercell, and band edges in the primitive cell, in our DFT code (144 atoms): 49 s on one H200.", "r²SCAN in our DFT code: both charges' relaxations, the points of both curves, and the searches for lower electronic states (144 atoms): 1,193 s on 32 vCPUs (AMD EPYC 9755).", "r²SCAN relaxation of the perfect supercell, and band edges in the primitive cell, in our DFT code (144 atoms): 20 s on 32 vCPUs (AMD EPYC)."]}